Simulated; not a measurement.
{"formula": "Ba3Ge5", "space_group": "Cmcm", "property": "phonon-limited electrical resistivity", "method": {"name": "Harmonic phonons and their coupling to the electrons by linear response in r²SCAN, without spin–orbit coupling, and then the Boltzmann equation, whose result our own script scales to the converged plasma energy", "program": "dft", "known_error": "In our tests it gave 0.35 to 1.6 times the measured resistivities of 37 compounds, and typically 0.85 times."}, "notes": ["The mesh of phonons stands for a supercell 14 Å wide. The electrons' smearing of 0.4 eV, with which the phonons were calculated, can hide a weak charge-density wave. For the sums over the Fermi surface, the phonons and their coupling were interpolated onto a much denser mesh.", "The resistivity that is given without an axis is the inverse of the conductivity's mean over directions, the mean free path is a mean too, and the plasma energy a root mean square.", "In our tests on 20 superconductors, λ in r²SCAN was typically 1.5 times the value inferred from experiment."], "caution": "Some of these results are doubtful; see the notes after them.", "structure": {"cell": {"a": 10.362, "b": 8.686, "c": 10.388}, "sites": [["Ba", "4c", 0, 0.1544, 0.25], ["Ba", "8e", 0.2892, 0, 0], ["Ge", "4c", 0, 0.5716, 0.25], ["Ge", "8f", 0, 0.2045, 0.5732], ["Ge", "8g", 0.1785, 0.7843, 0.25]], "relaxed_in": "r²SCAN", "starting_structure": "a calculated one from the Materials Project"}, "values": {"resistivity_300K_microohm_cm": 120, "resistivity_by_axis_300K_microohm_cm": {"a": 130, "b": 130, "c": 110}, "resistivity_rise_300K_percent_per_K": 0.35, "resistivity_77K_microohm_cm": 22, "resistivity_of_8nm_wire_along_best_of_three_axes_300K_microohm_cm": 130, "current_weighted_mean_free_path_300K_nm": 3.1, "drude_lifetime_300K_fs": 8.2, "electronic_thermal_conductivity_by_wiedemann_franz_300K_W_per_m_K": 6.1, "plasma_energy_eV": 2.2, "plasma_energy_by_axis_eV": {"a": 2.1, "b": 2.2, "c": 2.4}, "root_mean_square_fermi_speed_1e6_m_per_s": 0.36, "states_of_both_spins_at_fermi_level_per_eV_per_atom": 0.43, "electron_phonon_coupling_lambda": 0.49, "transport_electron_phonon_coupling": 0.5, "phonon_energy_below_which_half_of_the_transport_coupling_lies_meV": 12, "phonon_energy_below_which_half_of_the_resistivity_at_77K_lies_meV": 12}, "ground_state": {"method": "r²SCAN", "program": "dft", "energy_above_hull_meV_per_atom": 13, "magnetic_order": "none"}, "notes_on_the_results": {"notes": ["In μΩ cm, the resistivity is 1207 times the transport coupling, λ_tr, over the square of the plasma energy in eV, times 0.97 for how fully 300 K excites the phonons, and times 1.01 for the rest: the current favours the states that scatter least, and the bands change within kT of the Fermi level. The rise with temperature and the value at 77 K are by Ziman's formula, which at 77 K lay 10 to 80% above the full Boltzmann equation in our tests.", "The wire is a square one along c, the best of three directions at right angles, whose walls scatter every electron diffusely. Wires in other directions may differ: in our two tests on cubic metals, they gave up to 7% more in NiAl, and about twice as much in ReO₃.", "The mean free path isn't scaled to the converged plasma energy, and its convergence with the mesh for the Fermi surface wasn't checked. With an eighth of the points on the mesh for the Fermi surface, the resistivity comes out within 1%, and the wire's differs by under 1%. The full mesh's density of states is within 3% of the converged one. The phonons' own mesh wasn't refined. At q = (0, 0, 0.5), q = (0.5, 0.5, 0) and q = (1, 0, 0.5) in the reciprocal axes of the cell that is given, where a distortion would double the primitive cell, the phonons are merely interpolated, so an instability there could be missed."]}, "run_times": {"this_property": ["r²SCAN single point (16 atoms, 32 k-points): 11 s on 4 vCPUs (AMD EPYC).", "r²SCAN single point (16 atoms, 192 k-points): 8 s on 16 vCPUs (AMD EPYC).", "r²SCAN relaxation (16 atoms, 96 k-points, 2 steps): 13 s on 16 vCPUs (AMD EPYC).", "r²SCAN DFPT electron–phonon coupling with its ground state, Boltzmann resistivity and Eliashberg equations (16 atoms, 32 k-points, 4-point q-mesh, 864-point fine k- and q-mesh): 77 min on 60 vCPUs (AMD EPYC).", "Together these used 77 vCPU-hours."]}}